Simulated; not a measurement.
{"formula": "Mg3RuO6", "space_group": "R-3", "property": "Bader charges", "method": {"name": "r²SCAN, with Bader's analysis of the density", "program": "our DFT code", "known_error": "In our tests on over 100 crystals, our DFT code's and VASP's mean charges of an element differed by 0.01 e in the median, and by about 0.3 e at most, in perchlorates, where our DFT code's match a calculation with all the electrons."}, "notes": ["Sites are numbered by element in the order of the structure's list, and are given only where an element's atoms differ by 0.05 e or more.", "A Bader charge is not an oxidation state: in a salt it's usually smaller, and in an alloy it also counts how the atoms share the space.", "Our own script averages the atoms' charges, and gives any maximum of the density on a bond between two like atoms of a non-metal or metalloid to those atoms.", "Electrons between the atoms, as in an electride, count as an atom's unless the density has a maximum there.", "The remaining notes are on the crystal's structure and ground state.", "Without a U, r²SCAN can turn an insulating oxide or halide with moments into a metal.", "r²SCAN can give a metal moments that are too large, or that the real one lacks, and can choose the wrong order."], "caution": "The crystal's structure or ground state is in some doubt; see the notes after the results.", "structure": {"cell": {"a": 8.556, "c": 10.108}, "sites": [["Mg", "18f", 0.0415, 0.2671, 0.2052], ["Ru", "3a", 0, 0, 0], ["Ru", "3b", 0, 0, 0.5], ["O", "18f", 0.0218, 0.1869, 0.8846], ["O", "18f", 0.0226, 0.1973, 0.3977]], "relaxed_in": "r²SCAN", "starting_structure": "a calculated one from the Alexandria database"}, "values": {"mean_charges_e": {"Mg": 1.76, "Ru": 2.29, "O": -1.26}, "charges_of_unlike_sites_e": {"Ru1": 2.26, "Ru2": 2.32}, "mean_basin_volumes_Å3": {"Mg": 4.8, "Ru": 9.1, "O": 13.9}}, "ground_state": {"method": "r²SCAN", "program": "our DFT code", "energy_above_hull_meV_per_atom": 59, "magnetic_order": "ferromagnetic"}, "notes_on_the_results": {"notes": ["The remaining notes are on the crystal's structure and ground state.", "The Ru ions lie on a symmetry axis and, by a rough count from the net moment, may have their d level partly filled. Uniform strains that split it led to no clearly lower state, but no run started from a Jahn–Teller distortion that alternates from ion to ion. So r²SCAN could have missed a gap that needs such a distortion, or an order of the orbitals or charges.", "The ground state leaves out spin–orbit coupling, which is strong on Ru, and can change or remove the moments, and with them the order and any gap."]}, "run_times": {"this_property": ["Our DFT code, r²SCAN single point with Bader charges (20 atoms, 640 k-points, spin-polarised): 31 s on 16 vCPUs (AMD EPYC)."]}}